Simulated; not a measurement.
{"formula": "CaCuP4O12", "space_group": "C2/c", "property": "Bader charges", "method": {"name": "r²SCAN+U (U = 3 eV on Cu), with Bader's analysis of the density", "program": "our DFT code", "known_error": "In our tests on over 100 crystals, our DFT code's and VASP's mean charges of an element differed by 0.01 e in the median, and by about 0.3 e at most, in perchlorates, where our DFT code's match a calculation with all the electrons."}, "notes": ["Sites are numbered by element in the order of the structure's list, and are given only where an element's atoms differ by 0.05 e or more.", "A Bader charge is not an oxidation state: in a salt it's usually smaller, and in an alloy it also counts how the atoms share the space.", "Our own script averages the atoms' charges, and gives any maximum of the density on a bond between two like atoms of a non-metal or metalloid to those atoms.", "The remaining notes are on the crystal's structure and ground state.", "In our tests on ten oxides and oxychlorides of divalent Cu, the gap in r²SCAN with a U missed measured ones by 0.4 eV on average, and was from 1.0 too narrow to 0.4 too wide.", "r²SCAN+U can choose the wrong magnetic order, or give one to a crystal that really has none."], "structure": {"cell": {"a": 12.216, "b": 8.676, "c": 9.731, "beta": 117.63}, "sites": [["Ca", "4e", 0, 0.5534, 0.25], ["Cu", "4c", 0.25, 0.25, 0], ["P", "8f", 0.0061, 0.2184, 0.4704], ["P", "8f", 0.1917, -0.0023, 0.6907], ["O", "8f", 0.0432, 0.3595, 0.4193], ["O", "8f", 0.0495, 0.2332, 0.9211], ["O", "8f", 0.087, 0.1199, 0.1785], ["O", "8f", 0.1234, 0.1063, 0.5431], ["O", "8f", 0.2147, 0.4081, 0.8395], ["O", "8f", 0.241, 0.0825, 0.8382]], "relaxed_in": "r²SCAN+U (U = 3 eV on Cu)", "starting_structure": "a calculated one from the Materials Project"}, "values": {"mean_charges_e": {"Ca": 1.69, "Cu": 1.41, "P": 3.88, "O": -1.55}, "charges_of_unlike_sites_e": {"O1": -1.55, "O2": -1.54, "O3": -1.6, "O4": -1.61, "O5": -1.5, "O6": -1.52}, "mean_basin_volumes_Å3": {"Ca": 11.9, "Cu": 8.9, "P": 2.9, "O": 16.1}}, "ground_state": {"method": "r²SCAN+U", "program": "our DFT code", "energy_above_hull_meV_per_atom": 10, "magnetic_order": "antiferromagnetic"}, "run_times": {"this_property": ["Our DFT code, r²SCAN+U single point with Bader charges (36 atoms, 84 k-points, spin-polarised): 2.0 min on 16 vCPUs (AMD EPYC)."]}}